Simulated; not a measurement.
{"formula": "BiNbO4", "space_group": "C2/c", "property": "Seebeck coefficient against doping and temperature", "of": {"carriers": "holes"}, "method": {"name": "Boltzmann equation at a constant relaxation time, on HSE06's bands with spin–orbit coupling, as our own script fitted them to its levels and r²SCAN's", "program": "The DFT code and BoltzTraP2 26.3.1", "known_error": "In our only tests with gaps over 1 eV in r²SCAN, on three oxides and TiCoSb, whose gaps reach 2.2 eV, it fell short of all 14 measured coefficients, typically by a third."}, "notes": ["BoltzTraP2 interpolated the bands from 539 k-points that symmetry leaves distinct, and misses further points near the edges by about 1 meV.", "Each mass is that of one parabolic band with as many holes and the same conductivity or Seebeck coefficient.", "The values without an axis are for grains of all orientations side by side. In so low a symmetry the axes are the conductivity's principal ones, which are found anew at each doping and temperature.", "While one sign of carrier conducts, the coefficient depends on how the relaxation time changes with energy, and not on its length. The second set of values has scattering in proportion to the density of states, which in doped crystals missed measurements by more, nearly always falling short, and sometimes had the wrong sign.", "The highest power factor is sought among the dopings of 10¹⁷ to 10²¹ per cm³ that give the coefficient the carriers' own sign, and leave the Fermi level within 0.5 eV of the gap.", "Doping only moves the Fermi level in the static crystal's bands, which is crude at 10²¹ per cm³. Phonon drag and polarons are left out, and whether the crystal can be so doped or so heated isn't calculated.", "The remaining notes are on the crystal's structure and ground state.", "With spin–orbit coupling a gap in r²SCAN is usually too narrow, so it needn't be nearer the real one than the gap without."], "caution": "The crystal's structure or ground state is in some doubt; see the notes after the results.", "structure": {"cell": {"a": 7.176, "b": 11.265, "c": 5.112, "beta": 130.09}, "sites": [["Bi", "4e", 0, 0.134, 0.25], ["Nb", "4e", 0, 0.6002, 0.25], ["O", "8f", 0.1527, 0.2927, 0.6609], ["O", "8f", 0.2323, 0.4678, 0.1996]], "relaxed_in": "r²SCAN", "starting_structure": "a calculated one from the Alexandria database"}, "values": {"net_doping_per_cm3": [1e+18, 1e+19, 1e+20, 1e+21], "seebeck_coefficient_microvolt_per_K": {"300 K": [582, 386, 205, 65], "600 K": [683, 485, 291, 113], "900 K": [730, 532, 335, 147]}, "seebeck_coefficient_with_scattering_by_density_of_states_microvolt_per_K": {"300 K": [498, 303, 129, 46], "600 K": [615, 417, 228, 81], "900 K": [676, 478, 284, 111]}, "seebeck_coefficient_by_axis_microvolt_per_K": {"best conducting": {"300 K": [583, 387, 206, 67], "600 K": [686, 488, 294, 118], "900 K": [735, 536, 339, 151]}, "second": {"300 K": [586, 389, 208, 63], "600 K": [683, 484, 289, 107], "900 K": [728, 529, 332, 143]}, "third": {"300 K": [555, 359, 177, 49], "600 K": [652, 454, 260, 88], "900 K": [700, 502, 306, 122]}}, "conductivity_over_relaxation_time_1e18_per_ohm_m_s": {"300 K": [0.035, 0.35, 3.4, 28], "600 K": [0.031, 0.3, 3.0, 26], "900 K": [0.027, 0.27, 2.7, 24]}, "conductivity_over_relaxation_time_by_axis_1e18_per_ohm_m_s": {"best conducting": {"300 K": [0.058, 0.58, 5.6, 48], "600 K": [0.051, 0.51, 5.0, 45], "900 K": [0.046, 0.46, 4.6, 42]}, "second": {"300 K": [0.041, 0.41, 4.0, 34], "600 K": [0.036, 0.36, 3.6, 31], "900 K": [0.032, 0.32, 3.1, 28]}, "third": {"300 K": [0.0065, 0.065, 0.58, 3.3], "600 K": [0.0044, 0.044, 0.42, 2.9], "900 K": [0.0034, 0.034, 0.33, 2.5]}}, "fermi_level_below_the_valence_band_top_eV": {"300 K": [-0.1, -0.04, 0.03, 0.15], "600 K": [-0.28, -0.16, -0.03, 0.14], "900 K": [-0.47, -0.29, -0.11, 0.11]}, "conductivity_mass_in_electron_masses": {"300 K": [0.8, 0.8, 0.83, 0.99], "600 K": [0.92, 0.92, 0.94, 1.1], "900 K": [1.0, 1.0, 1.1, 1.2]}, "seebeck_mass_in_electron_masses": {"300 K": [2.0, 2.0, 2.2, 2.2], "600 K": [2.2, 2.2, 2.2, 2.1], "900 K": [2.1, 2.1, 2.1, 2.0]}, "highest_power_factor_over_relaxation_time_1e10_W_per_m_K2_s": {"300 K": 17, "600 K": 37, "900 K": 53}, "doping_at_that_power_factor_per_cm3": {"300 K": 3e+20, "600 K": 5e+20, "900 K": 7e+20}, "seebeck_coefficient_at_that_power_factor_microvolt_per_K": {"300 K": 129, "600 K": 163, "900 K": 171}, "gap_of_these_bands_eV": 3.42}, "ground_state": {"method": "r²SCAN", "program": "dft", "energy_above_hull_meV_per_atom": 18, "magnetic_order": "none"}, "notes_on_the_results": {"notes": ["The bands are r²SCAN's, corrected by a fit to HSE06's own levels at 44 k-points. Near the edges the fit misses a point that is left out of it by about 2 meV, on average.", "The bands have a gap of 3.42 eV, against a gap of 2.71 eV in r²SCAN with spin–orbit coupling.", "Within 0.3 eV of their top, the valence bands have maxima at a point near k = (0.64, 0, −0.43) (2 valleys). Here k is in the reciprocal axes of the conventional cell. Valleys with a barrier of under 15 meV between them count as one.", "The remaining notes are on the crystal's structure and ground state.", "The crystal lies 18 meV per atom above another structure of this formula, a measured one (COD 1532718) in space group Pnna.", "Without spin–orbit coupling, a wide gap in r²SCAN of an oxide of Bi is typically within about 10% of the measured edge of absorption."]}, "run_times": {"this_property": ["r²SCAN+SOC single point with band energies, 9 runs (12 atoms, 60 k-points): from 10 s (bands at 7 k-points) to 26 s (bands at 86 k-points) on 16 vCPUs (AMD EPYC), summing to 3.0 min.", "Gaussian-process model of a hybrid's correction to the bands, 3 runs: 1 to 2 s each on 4 vCPUs, summing to 5 s.", "HSE06+SOC single point with band energies, 2 runs (12 atoms, 36 k-points, light settings): 58 s (bands at 12 k-points) and 64 s (bands at 18 k-points) on 16 vCPUs (AMD EPYC).", "BoltzTraP2, band interpolation and Boltzmann transport (12 atoms, 6 bands, 539 irreducible k-points): 8 s on 4 vCPUs (AMD EPYC).", "BoltzTraP2, band interpolation and search for valleys (12 atoms, 6 bands, 539 irreducible k-points): 5 s on 4 vCPUs (AMD EPYC).", "Together these used 81 vCPU-minutes."]}}